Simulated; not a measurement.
{"formula": "AgInTe2", "space_group": "I-42d", "property": "the band gap as a Kohn–Sham gap plus an explicit derivative discontinuity", "method": {"name": "the GLLB-SC potential, starting from the crystal as relaxed in r²SCAN+rVV10", "program": "GPAW 26.7.0", "run_in": "GLLB-SC", "in_general": "Kuisma and colleagues' potential (2010) models exact exchange, and jumps when an electron is added. It runs self-consistently on the ground state's structure, in any antiferromagnetic order, without spin–orbit coupling. Against measured gaps (Tran and Blaha's list, 2017), at measured cells, ours err by 0.35 eV without bias for 29 common s–p semiconductors. They average 0.8 eV too high for 19 wide-gap insulators, and 0.9 too low for four copper(I) compounds. GPAW gives the levels and the discontinuity, and our own scripts find the band edges. Any check in JDFTx uses pseudopotentials from an atomic solver of our own, since it can't read GPAW's files."}, "structure": {"cell": {"a": 6.481, "c": 12.74}, "sites": [["Ag", "4a", 0, 0, 0], ["In", "4b", 0, 0, 0.5], ["Te", "8d", 0.2459, 0.25, 0.125]], "relaxed_in": "r²SCAN+rVV10", "starting_structure": "a measured one from the Crystallography Open Database"}, "values": {"band_gap_in_GLLB-SC_in_eV": 0.67, "excess_of_the_least_direct_gap_over_the_band_gap_in_GLLB-SC_in_eV": 0}, "notes_on_the_results": {"notes": ["Band gap in GLLB-SC, by GPAW, on the structure that r²SCAN+rVV10 gave: 0.67 eV, direct, at Γ.", "The Kohn–Sham levels lie 0.47 eV apart, and the derivative discontinuity raises the empty ones by 0.20 eV.", "Band gap in r²SCAN+rVV10 itself, by our DFT code in the ground state: 0.56 eV, direct, at Γ."]}, "run_times": {"this_calculation": ["GPAW, GLLB-SC ground state and band-edge search (8 atoms, 75 k-points): 2.7 min on 16 vCPUs (AMD EPYC)."]}}